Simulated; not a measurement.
{"formula": "Ag4CdGe2S7", "space_group": "Cc", "property": "band gap", "method": {"name": "HSE06, without phonons or spin–orbit coupling, but for the values that name the coupling", "program": "dft", "known_error": "In our tests on 80 compounds of Cu or Ag, HSE06 missed the measured gap by 0.35 eV on average, and was usually too narrow."}, "notes": ["HSE06's band edges were sought on its k-mesh, at points where the ground state's bands lie at or near their edges, and where its own levels pointed to a narrower gap. So a place that symmetry doesn't fix is usually taken from those bands, and is only rough.", "Coordinates of k are in the reciprocal axes of the conventional cell."], "structure": {"cell": {"a": 17.572, "b": 6.835, "c": 10.584, "beta": 93.32}, "sites": [["Ag", "4a", 0, 0.118, 0], ["Ag", "4a", 0.0673, 0.2994, 0.3559], ["Ag", "4a", 0.2172, 0.3154, 0.075], ["Ag", "4a", 0.2752, 0.1696, 0.4548], ["Cd", "4a", 0.4269, 0.1694, 0.1663], ["Ge", "4a", 0.1375, 0.1798, 0.7113], ["Ge", "4a", 0.3484, 0.3284, 0.7854], ["S", "4a", 0.0455, 0.3249, 0.8144], ["S", "4a", 0.1092, 0.1254, 0.1665], ["S", "4a", 0.1634, 0.3412, 0.5412], ["S", "4a", 0.2438, 0.1728, 0.8575], ["S", "4a", 0.3178, 0.3588, 0.2559], ["S", "4a", 0.3892, 0.1855, 0.6134], ["S", "4a", 0.4391, 0.2927, 0.9386]], "relaxed_in": "r²SCAN", "starting_structure": "a calculated one from the Materials Project"}, "values": {"band_gap_eV": 1.85, "gap_type": "indirect", "valence_top_at": "near k = (0, 0.55, 0)", "conduction_bottom_at": "Γ", "least_direct_gap_eV": 1.91, "least_direct_gap_at": "Γ", "band_gap_with_spin_orbit_eV": 1.84}, "ground_state": {"method": "r²SCAN", "program": "dft", "energy_above_hull_meV_per_atom": 2, "band_gap_eV": 1.14, "magnetic_order": "none"}, "notes_on_the_results": {"notes": ["The gap with spin–orbit coupling is HSE06's, less the 0.01 eV that the coupling takes from the gap in r²SCAN on this structure."]}, "run_times": {"this_property": ["HSE06 single point with band energies (28 atoms, 30 k-points, bands at 2 k-points): 5.2 min on 32 vCPUs (AMD EPYC).", "r²SCAN+SOC single point with band energies (28 atoms, 24 k-points, with a search for the band edges): 38 min on 16 vCPUs (AMD EPYC).", "Together these used 13 vCPU-hours.", "Of these, the runs added for a study of the band edges with spin–orbit coupling used 10 vCPU-hours."]}}